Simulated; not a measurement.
{"formula": "ScPd6Zn3", "space_group": "P2_1/m", "property": "electric field gradients and quadrupole couplings", "method": {"name": "r²SCAN", "program": "our DFT code", "known_error": "In our tests on 74 crystals, 83 quadrupole couplings of various elements lay typically 10% from the measured ones, and within 25% four times in five, though small ones can be far off."}, "notes": ["The gradients are for atoms at rest. Vzz is the tensor's principal value of largest size. A coupling is the size of eQVzz/h, for the isotope's tabulated quadrupole moment Q (Stone, IAEA, INDC(NDS)-0833, 2021). A site's number counts its element's sites in the structure's order."], "caution": "Some of these results are doubtful; see the notes after them.", "values": {"sites": {"Sc": {"Vzz_1e21_V_per_m2": 1.0, "asymmetry": 0.47, "Vzz_axis": "at 43° to its shortest bond (to Pd)", "isotope": "45Sc", "quadrupole_coupling_size_MHz": 5.32, "highest_NQR_line_MHz": 1.11}, "Pd1": {"Vzz_1e21_V_per_m2": 6.58, "asymmetry": 0.91, "isotope": "105Pd", "quadrupole_coupling_size_MHz": 105, "highest_NQR_line_MHz": 28.2}, "Pd2": {"Vzz_1e21_V_per_m2": 5.12, "asymmetry": 0.78, "isotope": "105Pd", "quadrupole_coupling_size_MHz": 81.8, "highest_NQR_line_MHz": 22.4}, "Pd3": {"Vzz_1e21_V_per_m2": 4.55, "asymmetry": 0.47, "isotope": "105Pd", "quadrupole_coupling_size_MHz": 72.7, "highest_NQR_line_MHz": 21.0}, "Pd4": {"Vzz_1e21_V_per_m2": -5.26, "asymmetry": 0.87, "isotope": "105Pd", "quadrupole_coupling_size_MHz": 83.9, "highest_NQR_line_MHz": 22.7}, "Pd5": {"Vzz_1e21_V_per_m2": -7.27, "asymmetry": 0.52, "isotope": "105Pd", "quadrupole_coupling_size_MHz": 116, "highest_NQR_line_MHz": 33.2}, "Pd6": {"Vzz_1e21_V_per_m2": 5.35, "asymmetry": 0.47, "isotope": "105Pd", "quadrupole_coupling_size_MHz": 85.4, "highest_NQR_line_MHz": 24.6}, "Zn1": {"Vzz_1e21_V_per_m2": -1.52, "asymmetry": 0.68, "isotope": "67Zn", "quadrupole_coupling_size_MHz": 4.48, "highest_NQR_line_MHz": 1.25}, "Zn2": {"Vzz_1e21_V_per_m2": -1.85, "asymmetry": 0.66, "isotope": "67Zn", "quadrupole_coupling_size_MHz": 5.45, "highest_NQR_line_MHz": 1.52}, "Zn3": {"Vzz_1e21_V_per_m2": -1.96, "asymmetry": 0.43, "isotope": "67Zn", "quadrupole_coupling_size_MHz": 5.77, "highest_NQR_line_MHz": 1.68}}}, "structure": {"cell": {"a": 8.125, "b": 4.092, "c": 8.972, "beta": 97.3}, "sites": [["Sc", "2e", 0.0617, 0.25, 0.3796], ["Pd", "2e", 0.1675, 0.25, 0.7128], ["Pd", "2e", 0.3766, 0.25, 0.3087], ["Pd", "2e", 0.5392, 0.25, 0.8997], ["Pd", "2e", 0.7342, 0.25, 0.4835], ["Pd", "2e", 0.8477, 0.25, 0.787], ["Pd", "2e", 0.9338, 0.25, 0.0886], ["Zn", "2e", 0.2479, 0.25, 0.0221], ["Zn", "2e", 0.4504, 0.25, 0.6043], ["Zn", "2e", 0.6513, 0.25, 0.1876]], "relaxed_in": "r²SCAN", "starting_structure": "a calculated one from the Alexandria database"}, "ground_state": {"method": "r²SCAN", "program": "our DFT code", "energy_above_hull_meV_per_atom": 45, "magnetic_order": "none"}, "notes_on_the_results": {"notes": ["The gradient at Pd1, Pd2, Pd3, Pd4, Pd5 and Pd6 is what is left of large parts that cancel. In our repeats of gradients over 0.3 × 10²¹ V/m² that passed our other checks, our DFT code's and VASP's sizes differed by over a quarter at 3 of 36 sites of Pd and 12 of 55 of Pt.", "At Pd1, Pd2, Pd3, Pd4, Pd5, Pd6, Zn1, Zn2 and Zn3, a coarser mesh of k-points may change the gradient by up to a quarter, or by 0.04 × 10²¹ V/m² where it is small.", "Where the asymmetry is near 1, Vzz's sign and axis say little."]}, "run_times": {"this_property": ["Our DFT code, r²SCAN single point with electric field gradients, 2 runs (20 atoms): 41 s (294 k-points) and 74 s (616 k-points) on 16 vCPUs (Intel Xeon)."]}}